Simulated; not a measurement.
{"formula": "LiBa3IrO6", "space_group": "C2/c", "property": "relaxed structure and formation energy", "method": {"name": "r²SCAN", "program": "Our DFT code, and our DFT code for spin–orbit coupling, in r²SCAN's locally collinear form", "known_error": "On oxides and halides in our tests, it missed measured formation enthalpies by 0.07 eV per atom and volumes by 1% on average. Its competing phases and elements may have used any of our builds. Put on one zero, their energies agreed within 0.13 meV per atom in nine of ten, but about one magnetic run in fifty ended in another state."}, "notes": ["A learned potential took the relaxation's first steps, and DFT finished it. No distortion of lower symmetry was looked for, except any that an order of spins or orbitals brings, so the crystal may be unstable against one.", "The values with spin–orbit coupling rest on a further run, with no atom moved and the spins started along c. All the others leave it out. In our tests on six compounds, our DFT code and VASP differed by 0.01 eV per atom on average in the coupling's effect on the formation energy.", "The hull is built from a list of measured and predicted phases of these elements, in the same method. Most of those were relaxed by a learned potential and then loosely by DFT, which in a few left the potential's cell as it was.", "In our tests the cohesive energies of 22 transition metals missed by 0.4 eV per atom on average, and a compound carries its elements' errors in proportion.", "A label such as Ba1 counts that element's sites, in the structure's order.", "The formation energy is relative to bcc Li, bcc Ba, fcc Ir and O₂ molecules.", "Its gap is called direct or indirect in the zone of the magnetic cell, which is twice as large as the crystal's primitive cell and folds its bands.", "The magnetic orders were compared without spin–orbit coupling, which is strong on Ir, and can change which is lowest.", "r²SCAN can choose the wrong magnetic order, or give one to a crystal that really has none."], "caution": "Some of these results are doubtful; see the notes after them.", "structure": {"cell": {"a": 9.511, "b": 10.145, "c": 7.099, "beta": 93.5}, "sites": [["Li", "4e", 0, 0.7359, 0.25], ["Ba", "4e", 0, 0.3941, 0.25], ["Ba", "8f", 0.1834, 0.0721, 0.3971], ["Ir", "4c", 0.25, 0.25, 0], ["O", "8f", 0.0788, 0.1591, 0.0552], ["O", "8f", 0.1312, 0.4051, 0.9096], ["O", "8f", 0.2205, 0.1845, 0.7305]], "relaxed_in": "r²SCAN", "before_relaxation": {"source": "a calculated one from the Open Quantum Materials Database", "space_group": "R-3c", "cell": {"a": 10.175, "c": 11.488}, "sites": [["Li", "6a", 0, 0, 0.25], ["Ba", "18e", 0.3576, 0, 0.25], ["Ir", "6b", 0, 0, 0], ["O", "36f", 0.0177, 0.1648, 0.3938]]}}, "values": {"formation_energy_eV_per_atom": -2.27, "energy_above_hull_meV_per_atom": 0, "cohesive_energy_eV_per_atom": 5.17, "band_gap_eV": 0.43, "gap_is_direct": false, "least_direct_gap_eV": 0.49, "density_g_per_cm3": 6.87, "volume_Å3_per_atom": 15.54, "magnetic_order": "antiferromagnetic", "kind_of_order_is_decided_in_this_method": false, "net_moment_μB_per_formula_unit": 0.0, "formation_energy_with_spin_orbit_eV_per_atom": -2.283, "band_gap_with_spin_orbit_eV": 0.52, "dimensions_of_bonding": 3, "is_polar": false, "nearest_neighbours_Å": {"Ir–O": 1.93, "Li–O": 2.17, "Ba–O": 2.61}, "neighbours": {"Li": "6 O (2 at 2.17, 2 at 2.26 and 2 at 2.49 Å) [distorted LiO₆ trigonal prism]", "Ba1 and Ba2": "8 O at 2.61 to 2.89 Å", "Ir": "6 O (2 at 1.93, 2 at 2.02 and 2 at 2.03 Å) [IrO₆ octahedron, angles 85 to 95°]", "O1 and O3": "1 Ir at 1.93 to 2.03 Å, 1 Li at 2.26 to 2.49 Å and 4 Ba at 2.63 to 2.89 Å", "O2": "1 Ir at 2.02 Å, 1 Li at 2.17 Å and 4 Ba at 2.61 to 2.89 Å"}, "shortest_distances_of_other_pairs_Å": {"Li–Ir": 2.88, "Ba–Ir": 3.38, "Li–Ba": 3.47, "Ba–Ba": 3.71}, "lowest_mixture_of_other_formulas": [{"formula": "Ba4IrO6", "space_group": "R-3c", "share_of_atoms": 0.429, "formation_energy_eV_per_atom": -2.383, "structure_is_from": "the Materials Project"}, {"formula": "Ba3IrO6", "space_group": "C2/m", "share_of_atoms": 0.26, "formation_energy_eV_per_atom": -2.226, "structure_is_from": "OQMD"}, {"formula": "LiBa3Ir2O9", "space_group": "P6_3/mmc", "share_of_atoms": 0.195, "formation_energy_eV_per_atom": -2.003, "structure_is_from": "the Materials Project"}, {"formula": "Li2O", "space_group": "Fm-3m", "share_of_atoms": 0.117, "formation_energy_eV_per_atom": -1.982, "structure_is_from": "the Materials Project"}], "energy_above_that_mixture_meV_per_atom": -48}, "notes_on_the_results": {"notes": ["The lowest orders lie so close that the rougher and the final runs rank them differently, so the kind of order isn't decided.", "The crystal's relaxation began in space group R-3c with 22 atoms in the primitive cell, and didn't keep that symmetry.", "Through its 6 O, Li shares faces with 2 Ir, edges with 9 Ba, and corners with 6 Ba. Through its 8 O, each Ba shares faces with 4 Ba and 2 Ir, edges with 3 Li and 4 Ba, and corners with 2 Li, 4 Ba and 2 Ir. Through its 6 O, Ir shares faces with 2 Li and 6 Ba, and corners with 6 Ba.", "No other structure of this formula was found to lie lower.", "Against the structure on which the magnetic orders were first compared, the lowest one's relaxation strains the crystal by up to 1.7% and shifts atoms by up to 0.14 Å.", "Without a U, the gap in r²SCAN of a compound with moments on an open d shell can be several times too narrow.", "By the formula's charges, its Ir has four 5d electrons, and in an octahedron spin–orbit coupling usually leaves such an ion with no moment (J = 0). So the real crystal may well have no moments on Ir, and no order of them. In our tests K₂OsBr₆ and Ba₂YIrO₆ kept their moments even with the coupling, though both are really non-magnetic (Warzanowski et al., doi:10.1103/PhysRevB.108.125120, 2023; and Hammerath et al., arXiv:1707.06027, 2017).", "The two runs' gaps are 0.54 eV with the coupling and 0.45 eV without it, and the gap that is given adds that change to the ground state's own. With the coupling, single spins ended up to 41° from their starting order and axis, so its changes include that.", "With spin–orbit coupling, Ir's spin density can point many ways within each atom, and r²SCAN has no unique form for that. The run with it takes the locally collinear form, which follows the spin's direction at each point. The gap and Ir's spin can depend strongly on that choice, and on the code. The projected form, which is our DFT code's default and takes only the spin along one axis, tends to give narrower gaps, and the multicollinear form wider ones. None is known to be the most accurate. We haven't tested this form's energies or densities of states against another code."]}, "run_times": {"relaxation_and_ground_state": ["The learned potential PET-MAD, first guess at the structure, which DFT may not use (22 atoms): 13 s on 4 vCPUs (AMD EPYC).", "Our DFT code, r²SCAN single point, 3 runs (22 atoms): from 20 s (108 k-points, light settings) to 26 s (54 k-points, spin-polarised, light settings) on 4 vCPUs (Intel Xeon), summing to 71 s.", "Our DFT code, r²SCAN single point, 18 runs (spin-polarised): from 6 s (22 atoms, 108 k-points, light settings) to 2.3 min (44 atoms, 64 k-points) on 16 vCPUs, summing to 11 min.", "Our DFT code, r²SCAN relaxation, 4 runs (spin-polarised): from 12 s (22 atoms, 128 k-points, 5 steps) to 4.2 min (44 atoms, 36 k-points, 13 steps) on 16 vCPUs, summing to 9.2 min.", "Our DFT code, r²SCAN single point (22 atoms, 108 k-points, spin-polarised, light settings): 20 s on 16 vCPUs (AMD EPYC).", "Our DFT code, r²SCAN single point with band energies, 2 runs (44 atoms, 64 k-points, spin-polarised): 36 s (bands at 33 k-points) and 4.8 min (bands at 98 k-points) on 16 vCPUs.", "Our DFT code, r²SCAN single point with band energies (44 atoms, 24 k-points, bands at 14 k-points, spin-polarised): 40 s on 16 vCPUs (Intel Xeon).", "Our DFT code, r²SCAN+SOC single point with band energies (44 atoms, 24 k-points, bands at 14 k-points, with a search for the band edges over many further k-points): 5.8 min on 16 vCPUs (Intel Xeon).", "Together these used 8.7 vCPU-hours."]}}